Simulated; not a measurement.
{"property": "formation energy and charge levels of a defect in a 2D semiconductor or insulator", "host": "monolayer PtSe₂ (1T)", "formula": "PtSe2", "defect": "an interstitial of vanadium (V) inside the layer", "symbol": "V_i", "series": ["Interstitials in monolayer PtSe₂, with what is put in changing", "Monolayers with V as an interstitial, with the host changing"], "method": "Plane-wave PAW DFT in our DFT code, on a free-standing monolayer that repeats only in its plane, with no symmetry and no vibrations. r²SCAN+rVV10 made 124 rough relaxations in a cell of 36 sites at one k-point, from different sites, remade bonds, random moves and net spins, and from the lowest neutral shapes among 120 relaxations in a learned potential. The search had no starts from the learned potential PET-MAD. In 3,051 other cases its starts gave a neutral form over 0.1 eV (4% of a typical gap) below the other first starts' in 1.0%, and such a form of another defect in 2.4%. That test covered only neutral states. r²SCAN+rVV10 relaxed the lowest few at each charge in the main cell of 75 sites at Γ, and HSE06, which has no dispersion here, relaxed the lowest few of those, and each charge's shape at the next. r²SCAN+rVV10 also tried HSE06's lowest. rev-vdW-DF2 relaxed only r²SCAN+rVV10's lowest, or failing that HSE06's. Each of these three functionals has its own lattice, which is held. Forces were brought under 0.025 eV/Å. The charges from −2 to +2 were tried. The screened hybrid is a single point on HSE06's structure. It is r²SCAN with a share of exact exchange that follows the sheet's calculated screening, from 6% at short range to 100% at long range. Spin–orbit coupling is only in the values that name it, which are single points with any moment along the normal. Each listed charge's lowest state in the main cell was tested by our DFT code's search for lower electronic states. A charged cell is corrected to a lone defect by our own form of the dielectric-slab correction (after Komsa and others, Phys. Rev. X 4, 031044), with r²SCAN+rVV10's static polarisabilities and the far atoms' potentials.", "lab_check_and_known_error": "This kind missed its lab check for levels, sites and ionisation energies, and passed it for the type of doping. The levels were measured by tunnelling in Mo and W dichalcogenides on substrates, while these sheets are free, and are themselves uncertain by 0.1 to 0.35 eV. With spin–orbit shifts added, HSE06's one-electron levels missed 21 measured depths by 0.30 eV on average (14% of the gap, against a mark of 10%), mostly by being shallower, and ordered 87% of clearly different pairs rightly. Its charge transition levels missed 12 by 0.29 eV (15%), the screened hybrid's by 0.27 (14%), and both ordered only 55% rightly. HSE06 had the measured type of doping in 24 of 26 cases, and the site, shape or spin in 10 of 14, some of them measured on thicker crystals, and two hosts' ionisation energies missed by 3% on average. Before doubtful measurements were set aside those were 25 of 29, 10 of 15 and, for three hosts, 6%. No formation energy was checked against a measurement. In r²SCAN+rVV10, and mostly in Mo and W dichalcogenides, a cell about twice as large moved formation energies and levels by 0.02 eV on average (under 1% of the mean energy or gap), though a shallow carrier's can move by 0.2. In that functional VASP repeated 49 formation energies to 0.02 eV on average (0.7% of their mean size), and 99 levels to under 0.01 eV (0.3% of the gap). In 59 cases from across this kind, a search with three times the starts found an HSE06 state that was over 0.1 eV lower (4% of a typical gap) at 10 of 195 charges, by up to 0.85 eV, though at none in a Mo or W dichalcogenide.", "definitions": "A defect counts as named while its guests stay near their sites and no other atom leaves its own by most of a bond. Other defects of the same atoms, such as swaps, weren't searched in full. Charge transition levels are thermodynamic, between the lowest shapes and spins found at each charge, and include the weakly screened energy of charging a sheet in vacuum. Of the band gaps, only the screened hybrid's and G₀W₀'s have that energy too, so a level just beyond another method's edge (a negative depth) can be inside a free sheet's gap. The screened hybrid's depths can be a few tenths of an eV too large, as its gap is mostly wider than G₀W₀'s and lacks spin–orbit coupling. A substrate or a dielectric would narrow the gap, and make donors and acceptors shallower. A carrier spreads over the cell if its mean weight on the outer half of the atoms is over 60% of that on all. A charge that is only such a carrier isn't counted, and a method that doesn't hold a charge has no value for its levels. A defect that is positive at mid-gap acts as a donor, and one that is negative as an acceptor, while a neutral one may still be a deep trap. There two charges are given where a level lies within 0.1 eV, and a neutral defect's spread carrier counts as given up. The screening length is 2π times the in-plane polarisability. One-electron levels are Kohn–Sham eigenvalues above that method's valence band, aligned by the far atoms with no charge correction. They're among the ten bands on either side of the last filled one, less those that spread over the cell. Without spin or spin–orbit coupling each holds two electrons. HSE06's solid reservoirs have r²SCAN+rVV10's cells, which are scaled to its own minimum unless they hold layers, chains or molecules. In a limit that is rich in one of the host's elements, the monolayer sets the other's, and no further compound is considered. A method in which the monolayer is unstable against its elements has no such limits. Heights count from the bent sheet, and nearest atoms are in Å from the defect's middle, with z along the normal. Moments are Hirshfeld's. A small v is a vacancy.", "notes": ["HSE06 suits metals poorly, so its formation energies that rest on metallic Pt are less sure, though the levels don't rest on that. In HSE06, r²SCAN+rVV10 and rev-vdW-DF2 that metal has a cohesion of about 4.9, 6.1 and 5.9 eV an atom.", "HSE06 suits metals poorly, so its formation energies that rest on metallic vanadium are less sure, though the levels don't rest on that. In HSE06, r²SCAN+rVV10 and rev-vdW-DF2 that metal has a cohesion of about 3.5, 4.9 and 5.6 eV an atom.", "V_i(0) has another spin within 0.05 eV in HSE06, so its spin is undecided.", "V_i(0) has opposed moments in HSE06, which favours them, so it may be a broken-symmetry stand-in for the true spin state. Its largest moment is 1.9 μB there, and 1.8 in r²SCAN+rVV10.", "V_i(0) ended with another shape in rev-vdW-DF2 than it started with.", "In HSE06 the level to the charge +2 lies well inside the valence band, and isn't listed.", "At the charge -2, HSE06 didn't hold a further electron at the defect."], "host_values": {"lattice_constants_Å": {"HSE06": [3.692], "r²SCAN+rVV10": [3.684], "rev-vdW-DF2": [3.719]}, "bonds_in_HSE06_Å": {"Pt–Se": [2.5]}, "band_gap_eV": {"HSE06": 1.98, "screened hybrid": 2.47, "r²SCAN+rVV10": 1.57, "rev-vdW-DF2": 1.3, "r²SCAN+rVV10 with spin–orbit coupling": 1.4, "G₀W₀ from r²SCAN, on HSE06's structure": 2.35}, "valence_band_from_the_vacuum_eV": {"HSE06": -6.13, "screened hybrid": -6.44, "r²SCAN+rVV10": -5.95, "rev-vdW-DF2": -5.86, "r²SCAN+rVV10 with spin–orbit coupling": -5.75}, "static_screening_length_in_r²SCAN+rVV10_Å": 45.9, "formation_energy_eV_per_formula_unit": {"HSE06": -1.55, "r²SCAN+rVV10": -1.06, "rev-vdW-DF2": -0.88}}, "formation_energy_when_neutral_eV": {"caution": "Some of these results are doubtful; see the notes after them.", "from non-magnetic bcc V": {"HSE06": -0.1, "r²SCAN+rVV10": 0.48, "rev-vdW-DF2": 0.82}, "notes_on_the_results": {"caution": ["The defect overlaps its images, so this value depends on the cell's size. In r²SCAN+rVV10 it moves by +0.13 eV from Γ to the zone's boundary."]}}, "energy_released_as_the_free_neutral_atom_joins_the_sheet_eV": {"HSE06": 3.61, "r²SCAN+rVV10": 4.43, "rev-vdW-DF2": 4.75}, "charge_with_the_Fermi_level_at_mid_gap": {"HSE06": "0", "screened hybrid": "0", "r²SCAN+rVV10": "0", "rev-vdW-DF2": "0"}, "charges_stable_within_the_gap": {"HSE06": [1, 0, -1], "screened hybrid": [1, 0, -1]}, "charge_transition_levels": [{"transition": "(+1/0)", "from_the_vacuum_eV": {"HSE06": -5.73, "screened hybrid": -5.72, "r²SCAN+rVV10": -5.66, "rev-vdW-DF2": -5.72, "r²SCAN+rVV10 with spin–orbit coupling": -5.66}, "above_the_valence_band_eV": {"HSE06": 0.4, "screened hybrid": 0.72, "r²SCAN+rVV10": 0.29, "rev-vdW-DF2": 0.14, "r²SCAN+rVV10 with spin–orbit coupling": 0.09}, "below_the_conduction_band_eV": {"HSE06": 1.58, "screened hybrid": 1.76, "r²SCAN+rVV10": 1.29, "rev-vdW-DF2": 1.16, "r²SCAN+rVV10 with spin–orbit coupling": 1.3}}, {"transition": "(0/-1)", "from_the_vacuum_eV": {"HSE06": -4.66, "screened hybrid": -4.63, "r²SCAN+rVV10": -4.61, "rev-vdW-DF2": -4.59, "r²SCAN+rVV10 with spin–orbit coupling": -4.59}, "above_the_valence_band_eV": {"HSE06": 1.48, "screened hybrid": 1.82, "r²SCAN+rVV10": 1.34, "rev-vdW-DF2": 1.27, "r²SCAN+rVV10 with spin–orbit coupling": 1.16}, "below_the_conduction_band_eV": {"HSE06": 0.5, "screened hybrid": 0.66, "r²SCAN+rVV10": 0.23, "rev-vdW-DF2": 0.03, "r²SCAN+rVV10 with spin–orbit coupling": 0.23}}], "agreement_of_the_methods": "HSE06, r²SCAN+rVV10 and rev-vdW-DF2 disagree on the sign of the formation energy from the elements, and span 0.92 eV, or 112% of the largest. HSE06, screened hybrid, r²SCAN+rVV10 and rev-vdW-DF2 agree on its charge at mid-gap. From the vacuum, the 4 functionals' (+1/0) levels span 0.07 eV, or 4% of HSE06's gap. From the vacuum, the 4 functionals' (0/-1) levels span 0.07 eV, or 4% of HSE06's gap.", "states": [{"charge": 1, "method": "HSE06", "net_spin_μB": 2, "structure": "One Pt lies 1.63 Å along the normal and 0.29 Å sideways from a site of Pt, with 3 Se at 2.38 (×2) and 2.43 Å and 1 V at 2.44 Å. From it, that site's other neighbours are 3 Se at 3.69 and 4.04 (×2) Å. One V lies 0.78 Å along the normal from a site of Pt, with 1 Pt at 2.44 Å and 4 Se at 2.45 (×3) and 3.05 Å.", "largest_moments_μB": ["V 1.93"], "Bader_charges_e": ["Pt -0.17", "V +1.44"], "one_electron_levels_in_the_gap_eV": {"HSE06": ["1.05: up, empty, 55% on Se, 43% on Pt", "1.87: up, empty, 45% on Se, 31% on Pt, 24% on V", "1.03: down, empty, 55% on Se, 44% on Pt"], "r²SCAN+rVV10 with spin–orbit coupling": ["0.01: filled", "0.47: empty", "0.53: empty", "1.14: empty", "1.34 (×2): empty", "1.37: empty"]}, "charge_correction_eV": 0.74, "nearest_atoms": ["Pt 0.15 0.08 1.64", "V -0.15 -0.08 -0.78", "Se 1.96 -1.47 1.58", "Se -0.29 2.43 1.58", "Se -1.95 -1.13 1.44", "Se 1.89 1.09 -1.45", "Se -0.06 -2.41 -1.53", "Se -2.12 1.16 -1.53", "Pt -1.89 -3.22 0.00", "Pt -3.74 -0.02 0.00", "Pt 1.68 3.12 0.05", "Pt 3.54 -0.10 0.06", "Pt -2.00 3.20 -0.05", "Pt 1.78 -3.33 -0.05"], "next_states_found": [{"higher_by_eV": {"HSE06": 0.15}, "net_spin_μB": 4, "structure": "One Pt lies 1.87 Å along the normal from a site of Pt, with 3 Se at 2.42 Å and 1 V at 2.47 Å. From it, that site's other neighbours are 3 Se at 4.04 (×2) and 4.06 Å. One V lies 0.61 Å along the normal from a site of Pt, with 6 Se at 2.45 (×3) and 3.21 (×3) Å and 1 Pt at 2.47 Å."}]}, {"charge": 0, "method": "HSE06", "net_spin_μB": 1, "structure": "One Pt lies 1.72 Å along the normal and 0.30 Å sideways from a site of Pt, with 1 V at 2.41 Å and 3 Se at 2.41 (×2) and 2.51 Å. From it, that site's other neighbours are 3 Se at 3.69 and 4.08 (×2) Å. One V lies 0.65 Å along the normal and 0.07 Å sideways from a site of Pt, with 1 Pt at 2.41 Å and 4 Se at 2.45 (×3) and 2.94 Å.", "largest_moments_μB": ["V 1.92", "Pt -0.38", "Se -0.19"], "Bader_charges_e": ["Pt -0.24", "V +1.45"], "one_electron_levels_in_the_gap_eV": {"HSE06": ["0.28: up, filled, 70% on Se, 28% on Pt", "1.51: up, empty, 51% on Se, 47% on Pt", "1.96: up, empty, 50% on Se, 34% on Pt, 16% on V", "0.25: down, filled, 72% on Se, 27% on Pt", "0.49: down, filled, 62% on Se, 37% on Pt"], "r²SCAN+rVV10 with spin–orbit coupling": ["0.08: filled", "0.12: filled", "0.18: filled", "0.22: filled", "0.41: filled", "0.87: empty", "1.27: empty"]}, "nearest_atoms": ["Pt 0.00 0.19 -1.75", "V 0.00 -0.19 0.63", "Se 2.24 1.05 -1.60", "Se -2.24 1.05 -1.60", "Se 2.04 -1.24 1.48", "Se -2.04 -1.24 1.48", "Se 0.00 2.16 1.38", "Se 0.00 -2.30 -1.41", "Pt 1.85 -3.27 0.02", "Pt -1.86 -3.27 0.02", "Pt -1.87 3.06 -0.07", "Pt 1.87 3.06 -0.06", "Pt 3.75 -0.11 0.01", "Pt -3.75 -0.11 0.01"], "next_states_found": [{"higher_by_eV": {"HSE06": 0.02}, "net_spin_μB": 3, "structure": "One Pt lies 1.73 Å along the normal and 0.28 Å sideways from a site of Pt, with 1 V at 2.40 Å and 3 Se at 2.41 (×2) and 2.51 Å. From it, that site's other neighbours are 3 Se at 3.75 and 4.06 (×2) Å. One V lies 0.64 Å along the normal from a site of Pt, with 1 Pt at 2.40 Å and 4 Se at 2.46 (×3) and 2.99 Å."}, {"higher_by_eV": {"HSE06": 0.76}, "net_spin_μB": 3, "structure": "One V lies 0.96 Å from the sheet's middle plane, in a hollow, with 4 Se at 2.43 (×3) and 2.65 Å and 3 Pt at 2.65 and 2.74 (×2) Å. Of the host's atoms, these have drawn apart: Pt–Se from 2.50 to 3.83 Å and Pt–Se from 2.50 to 3.84 Å. The sheet bends by 0.2 Å across the cell."}]}, {"charge": -1, "method": "HSE06", "net_spin_μB": 2, "structure": "One Pt lies 1.90 Å along the normal and 0.64 Å sideways from a site of Pt, with 3 Se at 2.37 (×2) and 2.87 Å and 1 V at 2.40 Å. From it, that site's other neighbours are 3 Se at 3.64 and 4.26 (×2) Å. One V lies 0.38 Å along the normal and 0.05 Å sideways from a site of Pt, with 1 Pt at 2.40 Å and 4 Se at 2.48 (×2), 2.51 and 2.62 Å.", "largest_moments_μB": ["V 1.92"], "Bader_charges_e": ["Pt -0.35", "V +1.44"], "one_electron_levels_in_the_gap_eV": {"HSE06": ["0.03 (×2): up, filled, 54% on Se, 24% on Pt, 22% on V", "0.36: up, filled, 64% on Se, 35% on Pt", "0.66: up, filled, 55% on Se, 39% on Pt, 5% on V", "0.37: down, filled, 65% on Se, 34% on Pt", "0.64: down, filled, 55% on Se, 42% on Pt"], "r²SCAN+rVV10 with spin–orbit coupling": ["0.25 (×2): filled", "0.34: filled", "0.44: filled", "0.59: filled", "0.68: filled", "1.33: empty"]}, "charge_correction_eV": 0.77, "nearest_atoms": ["Pt 0.00 0.34 -1.95", "V 0.00 -0.34 0.34", "Se -2.27 0.98 -1.68", "Se 2.27 0.98 -1.68", "Se 0.00 -2.43 -1.23", "Se 1.99 -1.40 1.39", "Se -1.99 -1.39 1.39", "Se 0.00 1.97 1.31", "Se 0.00 3.95 -1.37", "Pt 1.87 -3.49 0.05", "Pt -1.87 -3.49 0.05", "Pt -1.88 2.91 -0.09", "Pt 1.88 2.91 -0.09", "Pt 3.72 -0.29 -0.06", "Pt -3.72 -0.29 -0.06"], "next_states_found": [{"higher_by_eV": {"HSE06": 0.09}, "net_spin_μB": 2, "structure": "One Pt lies 1.72 Å along the normal from a site of Pt, with 1 V at 2.34 Å and 3 Se at 2.44 Å. From it, that site's other neighbours are 3 Se at 3.91 and 3.93 (×2) Å. One V lies 0.62 Å along the normal from a site of Pt, with 1 Pt at 2.34 Å and 6 Se at 2.45 (×3), 3.21 and 3.24 (×2) Å."}, {"higher_by_eV": {"HSE06": 0.54}, "net_spin_μB": 4, "structure": "One Pt lies 1.81 Å along the normal and 0.32 Å sideways from a site of Pt, with 3 Se at 2.38, 2.41 and 2.52 Å and 1 V at 2.51 Å. From it, that site's other neighbours are 3 Se at 3.77, 4.11 and 4.30 Å. One V lies 0.65 Å along the normal and 0.13 Å sideways from a site of Pt, with 4 Se at 2.48, 2.50 (×2) and 2.89 Å and 1 Pt at 2.51 Å."}]}], "lowest_neutral_shapes_of_the_search": [{"method": "r²SCAN+rVV10, roughly, in the small cell", "above_the_lowest_eV": 0.0, "net_spin_μB": 1, "structure": "One Pt lies 1.72 Å along the normal and 0.29 Å sideways from a site of Pt, with 1 V at 2.39 Å and 3 Se at 2.40 (×2) and 2.50 Å. From it, that site's other neighbours are 3 Se at 3.69, 4.02 and 4.09 Å. One V lies 0.65 Å along the normal and 0.10 Å sideways from a site of Pt, with 1 Pt at 2.39 Å and 4 Se at 2.42 (×2), 2.44 and 2.95 Å."}, {"method": "r²SCAN+rVV10, roughly, in the small cell", "above_the_lowest_eV": 0.01, "net_spin_μB": 1, "structure": "One Pt lies 1.80 Å along the normal and 0.49 Å sideways from a site of Pt, with 1 V at 2.38 Å and 3 Se at 2.38 (×2) and 2.67 Å. From it, that site's other neighbours are 3 Se at 3.43, 4.02 and 4.36 Å. One V lies 0.41 Å along the normal and 0.40 Å sideways from a site of Pt, with 5 Se at 2.37, 2.44, 2.52 (×2) and 3.26 Å and 2 Pt at 2.38 and 3.27 Å."}, {"method": "r²SCAN+rVV10, roughly, in the small cell", "above_the_lowest_eV": 0.45, "net_spin_μB": 1, "structure": "One Pt lies 0.61 Å from the sheet's middle plane, in a hollow, with 4 Se at 2.44 (×2), 2.49 and 2.68 Å, 1 V at 2.55 Å and 2 Pt at 2.65 Å. One V lies 0.47 Å along the normal and 0.89 Å sideways from a site of Pt, with 5 Se at 2.30, 2.48 (×2) and 2.55 (×2) Å and 3 Pt at 2.55 and 3.01 (×2) Å. From it, that site's other neighbours are 1 Se at 4.11 Å. Of the host's atoms, these have drawn apart: Pt–Se from 2.51 to 3.54 Å (×2). The sheet bends by 0.2 Å across the cell."}, {"method": "r²SCAN+rVV10, roughly, in the small cell", "above_the_lowest_eV": 0.72, "net_spin_μB": 5, "structure": "One Pt lies 1.93 Å along the normal and 0.10 Å sideways from a site of Pt, with 3 Se at 2.39 and 2.43 (×2) Å and 1 V at 2.53 Å. From it, that site's other neighbours are 3 Se at 3.98 (×2) and 4.33 Å. One V lies 0.58 Å along the normal and 0.19 Å sideways from a site of Pt, with 5 Se at 2.42, 2.45 (×2) and 3.06 (×2) Å and 1 Pt at 2.53 Å."}], "run_times": ["r²SCAN+rVV10 single point in our DFT code (36 atoms): 16 s on 4 vCPUs (AMD EPYC).", "r²SCAN+rVV10 rough relaxations of the search, up to eight in turn, in our DFT code, 21 runs (37 atoms): 119 to 1,802 s each on 4 vCPUs (AMD EPYC 9755).", "relaxations with a learned potential, and not DFT (37 atoms): 14 s on one shared H100.", "r²SCAN+rVV10 single point in our DFT code, 6 runs (75 to 76 atoms): 33 to 196 s each on 16 vCPUs (AMD EPYC, AMD EPYC 9755).", "r²SCAN+rVV10 relaxation in our DFT code, 23 runs (76 atoms): 168 to 514 s each on 16 vCPUs (AMD EPYC 9755, Intel Xeon 6975P-C, Intel Xeon Platinum 8488C).", "HSE06 single point in our DFT code (75 atoms): 15 s on one H200.", "HSE06 relaxation in our DFT code, 22 runs (76 atoms): 15 to 60 s each on one H100.", "HSE06 search for a lower electronic state in our DFT code, 6 runs (76 atoms): 35 to 58 s each on one H100.", "r²SCAN+rVV10 search for a lower electronic state in our DFT code, 6 runs (76 atoms): 404 to 1,447 s each on 16 vCPUs (AMD EPYC 9755).", "screened hybrid single point in our DFT code (75 atoms): 23 s on one H200.", "screened hybrid single point with a search for a lower electronic state in our DFT code, 4 runs (76 atoms): 80 to 97 s each on one H100.", "rev-vdW-DF2 single point in our DFT code (75 atoms): 21 s on 16 vCPUs (AMD EPYC).", "rev-vdW-DF2 relaxation with a search for a lower electronic state in our DFT code, 4 runs (76 atoms): 222 to 311 s each on 16 vCPUs (AMD EPYC 9755, Intel Xeon 6975P-C).", "r²SCAN+rVV10 spin–orbit single point in our DFT code (75 atoms): 12 s on one H100.", "r²SCAN+rVV10 spin–orbit single point with a search for a lower electronic state in our DFT code, 4 runs (76 atoms): 31 to 37 s each on one H100."]}